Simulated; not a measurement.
{"material": "I4/mmm XeF₂(101) on Fm-3m SrO(100)", "family": "junctions of semiconductors and insulators", "design": {"substrate": "SrO", "film": "XeF2", "fit": 1}, "method": "One abrupt interface between two stoichiometric slabs in vacuum, at 0 K, with the film strained to the substrate. Indices are on the axes of each space group's standard setting. Each crystal was relaxed beforehand in r²SCAN+rVV10 in VASP. The learned potential PET-MAD ranked its faces and endings, and with D3 chose the arrangement, and but for magnetic metals and some other magnets set the film's thinning and inner displacements and each slab's far face, which DFT holds as they are. r²SCAN+rVV10 in our DFT code (PAW, 480 eV, dipole correction) relaxed up to 6 Å on each side of the interface, and the same atoms of each slab alone, for up to three pairs of endings. The values are those of the pair with the highest work of separation less the cost of its two cuts, which is the potential's less what the bare slabs gain in DFT. Band edges are those of the unstrained bulk crystals in HSE06, plus any spin–orbit shift from r²SCAN in VASP, lined up by the atoms' potentials in each slab's middle, and followed to the interface along any field there.", "check_against_measurements": {"summary": "The valence offsets were compared with published measurements on 103 pairs, whatever face was measured, and the conduction offsets on 40, many of them derived from measured gaps. They were 0.91 and 0.93 eV off (root mean square). Half of the valence offsets were within 0.38 eV, but 19 missed by over 1 eV, and the worst by 3.9 eV. Sorted afterwards, those with a face that is said to be made neutral by a partly filled plane, or with a warning of a field, did no better than predicting no change, and those with a gap of over 6 eV were about 1.2 eV off. The work and the dipole are unchecked. About a fifth of the library was added after this comparison: most of its magnets, ordered alloys and semimetals, every crystal of over 24 atoms, and those with Pr, Nd or a noble gas.", "properties": {"valence offset": {"bar": "missed, with a mean error in a change of 0.92 eV, against a bar of 0.35 and 1.76 for predicting no change", "least_change_taken_as_resolved": "0.95 eV"}, "conduction offset": {"bar": "missed, with a mean error in a change of 0.70 eV, against a bar of 0.35 and 1.42 for predicting no change", "least_change_taken_as_resolved": "0.95 eV"}}}, "known_limit": "Our DFT code often warns that a k-mesh, which is shifted off Γ, lacks the crystal's symmetry. For 107 bulk crystals with that warning, the HSE06 gaps were within 0.1 eV of VASP's. Its effect on the slabs is untested.", "warnings": ["Nothing tests how far the two crystals would react in time, or whether this interface could be grown. Other faces, endings or oxygen contents can give very different values."], "caution": "Some of these results are doubtful; see the notes after them.", "substrate": {"formula": "SrO", "space_group": "Fm-3m", "lattice_lengths_A": [5.149, 5.149, 5.149], "face": "(100)", "cells_in_the_ending": 1, "outer_planes_before_relaxing": "SrO, SrO at 2.6 Å", "on_the_relaxed_bare_face": "each element's outermost atom lies at a depth of 0.0 Å for Sr and 0.1 Å for O", "hse06_gap_eV": 4.77, "r2scan_rvv10_gap_without_spin_orbit_coupling_eV": 3.75, "spin_orbit_coupling_included": true, "bare_ionisation_energy_eV": 4.81, "bare_electron_affinity_eV": 0.04}, "film": {"formula": "XeF2", "space_group": "I4/mmm", "lattice_lengths_A": [4.113, 4.113, 7.028], "face": "(101)", "cells_in_the_ending": 1, "outer_planes_before_relaxing": "F, Xe at 1.0 Å, F at 2.0 Å", "on_the_relaxed_bare_face": "each element's outermost atom lies at a depth of 0.0 Å for F and 1.0 Å for Xe", "note": "The lattice lengths are the unstrained crystal's, and the bare levels the strained film's.", "hse06_gap_eV": 3.88, "r2scan_rvv10_gap_without_spin_orbit_coupling_eV": 2.94, "spin_orbit_coupling_included": true, "bare_ionisation_energy_eV": 8.41, "bare_electron_affinity_eV": 4.53}, "fit": "4 cells of XeF₂(101) on 5 of SrO(100), with [010] along [01-3], in 66.3 Å² and 142 atoms; the film is strained by +0.0% and −1.0% in the plane and −0.3% along its normal", "values": {"valence_offset_eV": -2.28, "conduction_offset_eV": -3.17, "work_of_separation_J_per_m2": 0.45, "shortest_distance_across_A": 2.56, "interface_dipole_eV": 1.32, "alignment": "staggered (type II), with the lower conduction edge in XeF₂ and the higher valence edge in SrO"}, "standard_errors": {}, "definitions": {"valence_offset_eV": "The film's valence edge less the substrate's.", "conduction_offset_eV": "The film's conduction edge less the substrate's.", "work_of_separation_J_per_m2": "The energy to part the interface into two relaxed slabs, with the film still strained.", "shortest_distance_across_A": "The shortest distance between an atom of the substrate and one of the film.", "interface_dipole_eV": "How far joining raises the film's levels against the substrate's, from where a common vacuum level puts them."}, "search": ["the learned potential PET-MAD, with D3's dispersion, relaxed 32 placings, and has a work of separation of 0.88 J/m² for this one", "SrO ends, before relaxing and in one cell of its face, in SrO, SrO at 2.6 Å", "XeF₂ ends, before relaxing and in one cell of its face, in F, Xe at 1.0 Å, F at 2.0 Å"], "other_endings": [], "bonding": "shortest distance across 2.56 Å (F–Sr, the film's atom first); contacts within 1.17 times their covalent radii and 0.7 Å of both atoms' shortest: F–Sr 6.0 per nm² at 2.56–2.68 Å, Xe–Sr 1.5 per nm² at 3.76 Å", "structure": {"cell_A": [[3.641, 7.282, 0.0], [-7.282, 3.641, 0.0], [0.0, 0.0, 51.2]], "symbols": "Sr O Sr O Sr O Sr O Sr O Sr O Sr O Sr O Sr O Sr O Sr O Sr O Sr O Sr O Sr O Sr O Sr O Sr O Sr O Sr O Sr O Sr O Sr O Sr O Sr O Sr O Sr O Sr O Sr O Sr O Sr O Sr O Sr O Sr O Sr O F Xe F F Xe F F Xe F F Xe F F Xe F F Xe F F Xe F F Xe F F Xe F F Xe F F Xe F F Xe F F Xe F F Xe F F Xe F F Xe F F Xe F F Xe F F Xe F F Xe F F Xe F F Xe F F Xe F F Xe F", "substrate_atoms": 70, "positions_from_the_learned_potential_A": [[-3.64, 3.64, 6.56], [-1.82, 5.46, 6.64], [-1.82, 5.46, 9.11], [-3.64, 3.64, 9.12], [-3.64, 3.64, 11.7], [-1.82, 5.46, 11.7], [-1.82, 5.46, 14.27], [-3.64, 3.64, 14.27], [-3.64, 3.64, 16.85], [-1.82, 5.46, 16.85], [-1.83, 5.47, 19.44], [-3.63, 3.64, 19.39], [-3.61, 3.63, 22.07], [-1.82, 5.49, 21.86], [-3.64, 7.28, 6.56], [-1.82, 9.1, 6.64], [-1.82, 9.1, 9.11], [-3.64, 7.28, 9.12], [-3.64, 7.28, 11.7], [-1.82, 9.1, 11.7], [-1.82, 9.1, 14.27], [-3.64, 7.28, 14.27], [-3.64, 7.28, 16.85], [-1.82, 9.1, 16.85], [-1.82, 9.1, 19.45], [-3.65, 7.29, 19.37], [-3.67, 7.28, 22.11], [-1.81, 9.11, 21.9], [3.64, 7.28, 6.56], [-5.46, 5.46, 6.64], [-5.46, 5.46, 9.11], [-0.0, 0.0, 9.12], [0.0, 0.0, 11.7], [-5.46, 5.46, 11.7], [-5.46, 5.46, 14.27], [0.0, 0.0, 14.27], [0.0, 0.0, 16.85], [-5.46, 5.46, 16.85], [-5.45, 5.46, 19.45], [-7.27, 3.64, 19.37], [-7.25, 3.63, 22.05], [-5.45, 5.48, 21.87], [-0.0, 3.64, 6.56], [1.82, 5.46, 6.64], [1.82, 5.46, 9.11], [-0.0, 3.64, 9.12], [-0.0, 3.64, 11.7], [1.82, 5.46, 11.7], [1.82, 5.46, 14.27], [-0.0, 3.64, 14.27], [-0.0, 3.64, 16.85], [1.82, 5.46, 16.85], [1.82, 5.46, 19.45], [-0.0, 3.64, 19.4], [-0.03, 3.64, 22.03], [1.8, 5.47, 21.88], [-0.0, 7.28, 6.56], [-1.82, 1.82, 6.64], [-1.82, 1.82, 9.11], [-0.0, 7.28, 9.12], [-0.0, 7.28, 11.7], [-1.82, 1.82, 11.7], [-1.82, 1.82, 14.27], [-0.0, 7.28, 14.27], [-0.0, 7.28, 16.85], [-1.82, 1.82, 16.85], [-1.82, 1.81, 19.43], [0.0, 7.29, 19.36], [0.01, 7.28, 22.06], [-1.78, 1.81, 21.86], [-0.06, 0.78, 44.64], [-5.8, 3.66, 43.56], [-4.24, 2.89, 42.51], [-2.95, 9.08, 41.0], [-0.49, 1.04, 39.92], [-6.22, 3.92, 38.87], [2.37, 6.36, 37.32], [-3.31, 9.24, 36.32], [-1.71, 8.49, 35.33], [-5.85, 3.64, 33.78], [2.11, 6.53, 32.78], [-3.57, 9.42, 31.79], [-0.43, 0.93, 30.24], [-6.17, 3.8, 29.2], [-4.64, 3.03, 28.06], [-3.3, 9.18, 26.58], [-3.64, 4.72, 25.64], [-6.66, 3.89, 24.52], [-0.97, 8.06, 44.64], [0.57, 7.3, 43.56], [2.13, 6.53, 42.51], [-0.22, 5.44, 41.0], [-1.4, 8.32, 39.92], [0.15, 7.56, 38.87], [-2.18, 6.36, 37.32], [-0.58, 5.6, 36.32], [1.02, 4.85, 35.33], [0.52, 7.29, 33.78], [-2.44, 6.53, 32.78], [-0.84, 5.78, 31.79], [-1.34, 8.21, 30.24], [0.19, 7.43, 29.18], [1.71, 6.64, 28.03], [-0.57, 5.47, 26.44], [-0.88, 1.13, 25.69], [-0.1, 7.58, 24.56], [1.76, 4.42, 44.64], [-3.98, 7.3, 43.56], [-2.42, 6.53, 42.51], [-4.77, 5.44, 41.0], [1.33, 4.68, 39.92], [-4.4, 7.56, 38.87], [0.55, 2.72, 37.32], [-5.13, 5.6, 36.32], [-3.53, 4.85, 35.33], [-4.03, 7.29, 33.78], [0.29, 2.89, 32.78], [-5.39, 5.78, 31.79], [1.39, 4.57, 30.24], [-4.35, 7.45, 29.19], [-2.81, 6.68, 28.05], [-5.11, 5.62, 26.68], [-1.71, 8.38, 25.63], [-4.57, 7.54, 24.52], [-2.79, 4.42, 44.64], [-1.25, 3.66, 43.56], [0.31, 2.89, 42.51], [-2.04, 1.8, 41.0], [-3.22, 4.68, 39.92], [-1.67, 3.92, 38.87], [-4.0, 2.72, 37.32], [-2.4, 1.96, 36.32], [-0.8, 1.21, 35.33], [-1.3, 3.64, 33.78], [-4.26, 2.89, 32.78], [-2.66, 2.14, 31.79], [-3.16, 4.57, 30.24], [-1.61, 3.82, 29.19], [-0.07, 3.06, 28.05], [-2.4, 1.97, 26.69], [1.07, 4.72, 25.54], [-2.28, 3.72, 24.38]], "relaxed_positions_A": [[-3.64, 3.64, 6.56], [-1.82, 5.46, 6.64], [-1.82, 5.46, 9.11], [-3.64, 3.64, 9.12], [-3.64, 3.64, 11.7], [-1.82, 5.46, 11.7], [-1.82, 5.46, 14.27], [-3.64, 3.64, 14.27], [-3.64, 3.64, 16.85], [-1.82, 5.46, 16.85], [-1.83, 5.47, 19.42], [-3.63, 3.64, 19.44], [-3.62, 3.63, 22.01], [-1.83, 5.49, 21.87], [-3.64, 7.28, 6.56], [-1.82, 9.1, 6.64], [-1.82, 9.1, 9.11], [-3.64, 7.28, 9.12], [-3.64, 7.28, 11.7], [-1.82, 9.1, 11.7], [-1.82, 9.1, 14.27], [-3.64, 7.28, 14.27], [-3.64, 7.28, 16.85], [-1.82, 9.1, 16.85], [-1.82, 9.1, 19.42], [-3.65, 7.29, 19.43], [-3.66, 7.28, 22.03], [-1.81, 9.1, 21.9], [3.64, 7.28, 6.56], [-5.46, 5.46, 6.64], [-5.46, 5.46, 9.11], [-0.0, 0.0, 9.12], [0.0, 0.0, 11.7], [-5.46, 5.46, 11.7], [-5.46, 5.46, 14.27], [0.0, 0.0, 14.27], [0.0, 0.0, 16.85], [-5.46, 5.46, 16.85], [-5.46, 5.46, 19.42], [-7.28, 3.63, 19.42], [-7.25, 3.63, 22.0], [-5.46, 5.46, 21.87], [-0.0, 3.64, 6.56], [1.82, 5.46, 6.64], [1.82, 5.46, 9.11], [-0.0, 3.64, 9.12], [0.0, 3.64, 11.7], [1.82, 5.46, 11.7], [1.82, 5.46, 14.27], [0.0, 3.64, 14.27], [0.0, 3.64, 16.85], [1.82, 5.46, 16.85], [1.82, 5.46, 19.42], [-0.01, 3.64, 19.45], [-0.03, 3.64, 22.0], [1.79, 5.47, 21.9], [-0.0, 7.28, 6.56], [-1.82, 1.82, 6.64], [-1.82, 1.82, 9.11], [-0.0, 7.28, 9.12], [0.0, 7.28, 11.7], [-1.82, 1.82, 11.7], [-1.82, 1.82, 14.27], [0.0, 7.28, 14.27], [0.0, 7.28, 16.85], [-1.82, 1.82, 16.85], [-1.82, 1.82, 19.41], [-0.0, 7.28, 19.42], [0.0, 7.29, 22.0], [-1.79, 1.81, 21.86], [-0.09, 0.78, 44.59], [-5.84, 3.66, 43.52], [-4.28, 2.89, 42.47], [-2.98, 9.08, 40.95], [-0.52, 1.04, 39.88], [-6.26, 3.91, 38.82], [2.34, 6.35, 37.27], [-3.35, 9.24, 36.27], [-1.74, 8.48, 35.28], [-5.89, 3.64, 33.73], [2.08, 6.52, 32.73], [-3.6, 9.41, 31.74], [-0.46, 0.93, 30.19], [-6.2, 3.8, 29.16], [-4.65, 3.04, 28.12], [-3.28, 9.16, 26.59], [-3.58, 4.7, 25.52], [-6.64, 3.88, 24.5], [-1.0, 8.06, 44.59], [0.54, 7.3, 43.52], [2.1, 6.53, 42.47], [-0.25, 5.44, 40.95], [-1.43, 8.32, 39.88], [0.11, 7.56, 38.82], [-2.21, 6.35, 37.27], [-0.62, 5.6, 36.27], [0.99, 4.84, 35.28], [0.48, 7.28, 33.73], [-2.48, 6.52, 32.73], [-0.87, 5.77, 31.74], [-1.37, 8.21, 30.19], [0.16, 7.43, 29.15], [1.69, 6.65, 28.09], [-0.58, 5.47, 26.42], [-0.86, 1.11, 25.63], [-0.1, 7.64, 24.53], [1.73, 4.42, 44.59], [-4.02, 7.3, 43.52], [-2.45, 6.53, 42.47], [-4.8, 5.44, 40.95], [1.3, 4.68, 39.88], [-4.44, 7.56, 38.82], [0.52, 2.71, 37.27], [-5.17, 5.6, 36.27], [-3.56, 4.84, 35.28], [-4.07, 7.28, 33.73], [0.26, 2.88, 32.73], [-5.42, 5.77, 31.74], [1.36, 4.57, 30.19], [-4.38, 7.44, 29.15], [-2.83, 6.68, 28.11], [-5.06, 5.6, 26.62], [-1.72, 8.4, 25.56], [-4.53, 7.57, 24.46], [-2.82, 4.42, 44.59], [-1.29, 3.66, 43.52], [0.28, 2.89, 42.47], [-2.07, 1.8, 40.95], [-3.25, 4.68, 39.88], [-1.71, 3.91, 38.82], [-4.03, 2.71, 37.27], [-2.44, 1.96, 36.27], [-0.83, 1.2, 35.28], [-1.34, 3.64, 33.73], [-4.3, 2.88, 32.73], [-2.69, 2.13, 31.74], [-3.19, 4.57, 30.19], [-1.64, 3.82, 29.15], [-0.09, 3.06, 28.11], [-2.37, 1.93, 26.68], [1.07, 4.74, 25.42], [-2.21, 3.66, 24.29]], "largest_force_eV_per_A": 0.061}, "notes_on_the_results": {"warnings": ["The joined cell has next to no gap in r²SCAN, so the offsets depend on how the states there are filled.", "XeF₂ relaxed to a volume 9% under that of the measured structure from which it started."]}, "run_times": ["structure search with the learned potential PET-MAD and D3 (142 atoms): 313 s on 16 vCPUs (AMD EPYC).", "r²SCAN+rVV10 potentials and edges of a bulk crystal in our DFT code, 2 runs (2 to 3 atoms): 5 to 6 s each on 16 vCPUs (AMD EPYC, Intel Xeon).", "HSE06 band edges of a bulk crystal in our DFT code, 2 runs (2 to 3 atoms): 6 to 7 s each on 16 vCPUs (AMD EPYC, Intel Xeon).", "r²SCAN+rVV10 relaxation of a slab in our DFT code, 3 runs (70 to 142 atoms): 45 to 858 s each on 16 vCPUs (AMD EPYC, Intel Xeon).", "r²SCAN+rVV10 single point of a slab in our DFT code, 3 runs (70 to 142 atoms): 53 to 607 s each on 16 vCPUs (Intel Xeon)."]}